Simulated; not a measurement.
{"title": "Sn dissolved in CoSi₂", "series": ["Guests in CoSi₂, between the sites", "Guests in CoSi₂, on the Co site", "Guests in CoSi₂, on the Si site", "Sn in silicides, between the sites", "Sn in silicides, on a metal's site", "Sn in silicides, on a non-metal's site"], "method": "Plane-wave PAW DFT in our DFT code, in a neutral periodic cell of the ideal crystal, of fixed size, at 0 K, with no zero-point energy or spin–orbit coupling. The learned potential PET-OMat-S 1.0 proposed starting structures, and gives none of the values. r²SCAN relaxed them with quicker settings: a 2×2×2 k-mesh, a smearing of 0.2 eV, coarser grids, larger cores for a host's late metals, and plane waves that fade out around 390 eV. r²SCAN's energies are single points at those structures, on a 5×5×5 mesh (interpolated from a coarser one) with that cutoff at 510 eV and a search for lower electronic and magnetic states, and are extrapolated from a smearing of 0.1 eV to none. PBEsol, RPBE and optB86b-vdW gave single points on the coarse mesh, with spin only where r²SCAN has moments and with those structures stretched to each one's own lattice, and take r²SCAN's correction for the mesh.", "definitions": "A solution energy is that of putting one guest atom in the crystal, and is positive where that costs energy. The guest comes from white (β) Sn. A removed host atom goes to a reservoir at either of two limits. Each is where the host meets that pure element (hexagonal close-packed Co; diamond-cubic Si) or, if that comes first, where the other element's vacancies cost nothing. Each method has its own limits, which are named as in r²SCAN. These are outer bounds, which ignore antisites, the host's other compounds and any that the guest would form. A relaxation volume is by how much the defect would swell a free crystal, from the cell's pressure. The strain energy is roughly what that swelling would take off the solution energy, and hasn't been taken off. A route's highest saddle includes the making of any vacancy, and so is its activation energy in equilibrium, along its easiest direction. Routes and sites that aren't listed aren't compared, and may be lower.", "known_errors": "These solution energies haven't been checked against measurements. Interstitials' barriers in compounds haven't been checked against measurements. In compounds, activation energies were on average 51% off the measured ones, and 9 of 10 were too high. That misses our mark for the values. In tests, a final mesh 1.6 times as dense moved 9 solution energies by 0.03 eV on average (0.9% of their size, and 0.06 eV at most). Cells of twice the size moved 15 solution energies by 0.05 eV on average (1.4% of their size, and 0.19 eV at most). VASP in our DFT code's place moved 9 solution energies by 0.01 eV on average (0.3% of their size, and 0.03 eV at most).", "doubts": ["Some of these results are doubtful; see the notes after them."], "host": {"name": "CoSi₂", "structure": "fluorite", "space_group": "Fm-3m (225)", "r²SCAN lattice constants, Å": [5.316, 5.316, 5.316], "r²SCAN bulk modulus, GPa": 197, "supercell": "192 sites, at least 15.04 Å from their images", "formation energy, eV per atom": {"r²SCAN": -0.41, "PBEsol": -0.58, "RPBE": -0.41, "optB86b-vdW": -0.45}, "r²SCAN mean Bader charges, e": {"Co": -1.16, "Si": 0.58}, "r²SCAN chemical potentials, in eV from the pure elements'": {"Co-rich": {"Co": 0.0, "Si": -0.62}, "Si-rich": {"Co": -1.23, "Si": 0.0}}}, "sites": {"on the Co site": {"solution energy, eV": {"against pure Co": {"r²SCAN": 3.87, "PBEsol": 4.06, "RPBE": 3.82, "optB86b-vdW": 3.99}, "Co-rich": {"r²SCAN": 3.87, "PBEsol": 4.06, "RPBE": 3.82, "optB86b-vdW": 3.99}, "Si-rich": {"r²SCAN": 2.64, "PBEsol": 2.32, "RPBE": 2.58, "optB86b-vdW": 2.65}}, "agreement": "r²SCAN, PBEsol, RPBE and optB86b-vdW put its value against pure Co from 3.82 to 4.06 eV, a spread of 6% of r²SCAN's value.", "in r²SCAN": {"guest's nearest atoms' distances, Å": {"Si": [2.62, 2.62, 2.62, 2.62, 2.62, 2.62, 2.62, 2.62]}, "guest's Bader charge, e": -0.29, "guest's Bader volume, Å³": 20.1, "guest's moment, μB": 0.0, "relaxation volume, Å³": 19.7, "those distances in the perfect crystal, Å": {"Si": [2.3, 2.3, 2.3, 2.3, 2.3, 2.3, 2.3, 2.3]}, "guest's distance from the site, Å": 0.0, "largest move of a host atom, Å": 0.32, "strain energy of the fixed cell, eV": 0.1, "atoms around the guest (x y z from it, Å)": "Si 1.51 -1.51 -1.51; Si 1.51 -1.51 1.51; Si -1.51 -1.51 1.51; Si 1.51 1.51 -1.51; Si -1.51 1.51 -1.51; Si -1.51 1.51 1.51; Si -1.52 -1.51 -1.51; Si 1.51 1.52 1.52"}}, "on the Si site": {"solution energy, eV": {"against pure Si": {"r²SCAN": 1.73, "PBEsol": 1.79, "RPBE": 1.66, "optB86b-vdW": 1.65}, "Co-rich": {"r²SCAN": 1.12, "PBEsol": 0.92, "RPBE": 1.04, "optB86b-vdW": 0.98}, "Si-rich": {"r²SCAN": 1.73, "PBEsol": 1.79, "RPBE": 1.66, "optB86b-vdW": 1.65}}, "agreement": "r²SCAN, PBEsol, RPBE and optB86b-vdW put its value against pure Si from 1.65 to 1.79 eV, a spread of 8% of r²SCAN's value.", "in r²SCAN": {"guest's nearest atoms' distances, Å": {"Co": [2.43, 2.43, 2.43, 2.43], "Si": [2.73, 2.74, 2.74, 2.74, 2.74, 2.74]}, "guest's Bader charge, e": 0.59, "guest's Bader volume, Å³": 16.0, "guest's moment, μB": 0.0, "relaxation volume, Å³": 10.2, "those distances in the perfect crystal, Å": {"Co": [2.3, 2.3, 2.3, 2.3], "Si": [2.66, 2.66, 2.66, 2.66, 2.66, 2.66]}, "guest's distance from the site, Å": 0.0, "largest move of a host atom, Å": 0.13, "strain energy of the fixed cell, eV": 0.03, "atoms around the guest (x y z from it, Å)": "Co -1.40 1.40 1.40; Co 1.40 -1.40 1.40; Co 1.40 1.40 -1.40; Co -1.40 -1.40 -1.40; Si 2.73 0.00 0.00; Si 0.00 0.00 2.74; Si 0.00 2.74 0.00; Si 0.00 0.00 -2.74; Si 0.00 -2.74 0.00; Si -2.74 0.00 0.00"}}, "added, as an interstitial": {"solution energy, eV": {"r²SCAN": 3.19, "PBEsol": 2.99, "RPBE": 3.01, "optB86b-vdW": 3.14}, "agreement": "r²SCAN, PBEsol, RPBE and optB86b-vdW put it from 2.99 to 3.19 eV, a spread of 6% of r²SCAN's value.", "in r²SCAN": {"form": "The guest is on a site of Si, 0.04 Å from its centre. An atom of Si (2.5 Å from the guest) stands on a site of Co. An atom of Co (4.1 Å from the guest) lies off the sites, 2.25 Å from an atom of Si.", "guest's nearest atoms' distances, Å": {"Co": [2.41, 2.41, 2.41], "Si": [2.53, 2.73, 2.73, 2.74, 2.83, 2.83, 2.83]}, "guest's Bader charge, e": 0.53, "guest's Bader volume, Å³": 16.6, "guest's moment, μB": 0.0, "relaxation volume, Å³": 21.8, "atoms around the guest (x y z from it, Å)": "Co -1.39 1.40 -1.39; Co -1.36 -1.38 1.43; Co 1.43 -1.38 -1.36; Si 1.49 1.39 1.49; Si 0.03 0.01 -2.73; Si -2.73 0.00 0.03; Si 0.03 -2.74 0.03; Si -0.19 2.81 -0.19; Si -0.07 -0.07 2.82; Si 2.82 -0.07 -0.07", "strain energy of the fixed cell, eV": 0.12}}}, "compared": {"Co-rich": {"lowest of these sites": {"r²SCAN": "Si site", "PBEsol": "Si site", "RPBE": "Si site", "optB86b-vdW": "Si site"}, "each route's highest saddle over the guest on its lowest site, eV": {"as an interstitial": {"r²SCAN": 4.89, "PBEsol": 4.7, "RPBE": 4.45, "optB86b-vdW": 4.67}, "by Si vacancies": {"r²SCAN": 2.99, "PBEsol": 2.73, "RPBE": 2.48, "optB86b-vdW": 2.64}}, "lowest of these routes": {"r²SCAN": "by Si vacancies", "PBEsol": "by Si vacancies", "RPBE": "by Si vacancies", "optB86b-vdW": "by Si vacancies"}}, "Si-rich": {"lowest of these sites": {"r²SCAN": "Si site", "PBEsol": "Si site", "RPBE": "Si site", "optB86b-vdW": "Si site"}, "each route's highest saddle over the guest on its lowest site, eV": {"as an interstitial": {"r²SCAN": 4.28, "PBEsol": 3.83, "RPBE": 3.83, "optB86b-vdW": 4.0}, "by Si vacancies": {"r²SCAN": 3.6, "PBEsol": 3.6, "RPBE": 3.09, "optB86b-vdW": 3.31}}, "lowest of these routes": {"r²SCAN": "by Si vacancies", "PBEsol": "by Si vacancies", "RPBE": "by Si vacancies", "optB86b-vdW": "by Si vacancies"}}}, "notes_on_the_results": {"doubts": ["The route by Si vacancies has doubts, which its own record lists."]}, "run_times": ["r²SCAN relaxation of the perfect supercell, in our DFT code (192 atoms): 121 s on 16 vCPUs (AMD EPYC).", "r²SCAN single points at the full cutoff, on the fine mesh with a search for lower electronic states, and on the coarse mesh, in our DFT code, 6 runs (192 to 193 atoms): 898 to 3,205 s each on 32 vCPUs (AMD EPYC, Intel Xeon).", "single points in PBEsol, RPBE, optB86b-vdW, in our DFT code, 4 runs (192 to 193 atoms): 211 to 2,163 s each on 8 vCPUs (AMD EPYC, Intel Xeon).", "relaxations of a reference crystal or molecule in each functional, in our DFT code, 8 runs (2 to 8 atoms): 6 to 29 s each on 8 vCPUs (AMD EPYC).", "a search for single sites' forms with the learned potential PET-OMat-S 1.0, which only proposes structures, 2 runs (192 atoms): 68 to 197 s each on 4 vCPUs (AMD EPYC, Intel Xeon).", "r²SCAN relaxations of one site, in our DFT code, 2 runs (192 atoms): 114 to 192 s each on 8 vCPUs (AMD EPYC).", "a search for forms and paths with the learned potential PET-OMat-S 1.0, which only proposes structures, 2 runs (193 atoms): 3,033 to 4,664 s each on 8 vCPUs (AMD EPYC, Intel Xeon).", "a stretch of the search for the lowest path, which is many r²SCAN relaxations and elastic bands, in our DFT code, 10 runs (193 atoms): 7 to 3,927 s each on 16 vCPUs (AMD EPYC, Intel Xeon)."]}